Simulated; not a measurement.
{"kind": "a ferroelectric domain wall in a random alloy", "material": "Al₀.₉₅₄B₀.₀₄₆N", "phase": "wurtzite (P6₃mc), whose non-polar parent has flat hexagonal layers. That phase is assumed, and needn't be the stable one, nor switch in practice", "condition": "on its own relaxed lattice", "wall": "180° wall on (10-10), the zigzag inversion boundary IDB*", "method": "Plane-wave PAW DFT at 0 K, with no applied field and no zero-point energy, in the DFT code, whose builds are named with the runs below. The main method is r²SCAN+rVV10, on whose forces the structures were relaxed. The periodic cell has 216 sites and two walls, and is 24 Å long. It holds one random arrangement (number 3), with the guests spread evenly over the planes, and its lattice is the single domain's, relaxed in the host's shape. The wall's energy is the mean of four walls, from two cells in which the domains have changed places, so that the alloy's local preference for either domain cancels. One wall was then put at four places, 2.7 Å apart, which climbing elastic bands join, with the wall held flat, so that all the rows of atoms in one plane reverse together. A wall that moves row by row meets lower barriers. The learned potential PET-MAD proposed starts and steps. It relaxed 6 shaken copies of each single domain, 11 of each place of the wall and several starting paths for each band, and DFT tried the lowest. A copy of a single domain in which a row had reversed wasn't counted, though in a rich alloy one can be lower. The values in r²SCAN, PBEsol, LDA and HSE06 are single points on the main method's structures, stretched as each one's lattice of the pure host is, which tend to agree better than separate relaxations would. In a rich alloy the pure host's stretch leaves the other methods under stress. The DFT code's energies are on a shifted 2×2×1 k-mesh, at a cutoff of 540 eV (510 in HSE06). Its search for lower electronic states was on for each of those points, which were closed shells, without spin.", "numerical_checks": "One arrangement in a small cell is only a sample. Along one series of AlScN the wall's energy strayed from a smooth trend by up to about 20%. Barriers hold only for the cell that is named, since in AlN eight lone defects' effects on one changed by 100% of their mean size, on average, in a cell of twice the area.", "series": ["The 180° wall on (10-10), the zigzag inversion boundary IDB*, in AlN alloyed with B, in arrangement 3, changing the share of its Al that is replaced", "The 180° wall on (10-10), the zigzag inversion boundary IDB*, in AlN with about 4% of its Al replaced, in arrangement 3, changing the guests"], "lab_check": "No measured barrier or binding energy was found, nor any directly measured wall energy, so those are unchecked. The main method met five of six marks on walls' structure and gap, which were set beforehand. At GaN's (10-10) wall one domain's Ga layers lie 7.5 pm along c from the other's N layers, against a measured 8 ± 1 (7% less), and the wall expands by 4.7 pm, against 0 ± 4, which is the miss (1.7% of the planes' spacing; Labat et al., doi:10.1021/acsnano.5b03857). That plane is lower than (11-20), as is seen. The gap there is unchanged within 0.4%, where luminescence suggests a fall of 0.55% (arXiv:1607.04036). That met its mark only barely, so small changes of a gap shouldn't be trusted. In GaN with 31% Sc, the steps between facing columns are 2% larger for the metals, and 15% smaller for N, than those imaged in a film that its authors modelled at that share (arXiv:2312.08645).", "wall_energy_mJ_per_m2": {"r²SCAN+rVV10": 259, "r²SCAN": 247, "PBEsol": 254, "LDA": 268, "HSE06": 250}, "mean_barrier_of_the_three_steps_in_both_directions_mJ_per_m2": {"r²SCAN+rVV10": 520, "r²SCAN": 519, "PBEsol": 478, "LDA": 504, "HSE06": 514}, "agreement": "The methods agree on the sign of the wall's energy, and span 8% of the largest value. The methods agree on the sign of the mean barrier to one step of the wall, and span 8% of the largest value.", "frame": "The wall lies in the xy plane, with the domain A above it and B below, and a step moves it upwards, so that B grows. From the non-polar parent, A's cations are shifted against its anions towards +x, and B's towards −x, and at a 90° wall both towards +z as well. A row is a line of atoms along x.", "steps": [{"band": 1, "cations_in_the_rows_that_reverse": {"Al": 11, "B": 1}, "barrier_upwards_and_downwards_eV": {"r²SCAN+rVV10": [2.849, 2.929], "r²SCAN": [2.841, 2.929], "PBEsol": [2.644, 2.698], "LDA": [2.751, 2.801], "HSE06": [2.814, 2.893]}}, {"band": 2, "cations_in_the_rows_that_reverse": {"Al": 12}, "barrier_upwards_and_downwards_eV": {"r²SCAN+rVV10": [3.154, 3.071], "r²SCAN": [3.161, 3.07], "PBEsol": [2.892, 2.835], "LDA": [2.994, 2.941], "HSE06": [3.112, 3.031]}}, {"band": 3, "cations_in_the_rows_that_reverse": {"Al": 11, "B": 1}, "barrier_upwards_and_downwards_eV": {"r²SCAN+rVV10": [2.852, 2.926], "r²SCAN": [2.842, 2.924], "PBEsol": [2.649, 2.697], "LDA": [2.757, 2.8], "HSE06": [2.816, 2.889]}}], "in_r²SCAN+rVV10": {"lattice_Å": {"a": 3.08, "c": 4.937}, "shift_between_the_domains_as_a_share_of_the_pure_host's": 0.995, "wall's_area_in_the_cell_Å2": 91.2, "pure_host's_wall_energy_mJ_per_m2": 257, "bonds_and_charges": {"about": "An ion's neighbours are the counter-ions within 1.27 times the mean of its three shortest bonds.", "in_a_single_domain": {"Al": {"ions_by_number_of_neighbours": {"4": 103}, "shortest_mean_longest_bond_Å": [1.848, 1.886, 1.947], "least_and_most_Bader_charge": [2.49, 2.5]}, "N": {"least_and_most_Bader_charge": [-2.51, -2.4]}, "B": {"ions_by_number_of_neighbours": {"4": 5}, "shortest_mean_longest_bond_Å": [1.635, 1.664, 1.678], "least_and_most_Bader_charge": [2.19, 2.2]}}, "within_2.9_Å_of_the_walls": {"Al": {"ions_by_number_of_neighbours": {"4": 46}, "shortest_mean_longest_bond_Å": [1.835, 1.88, 1.945], "least_and_most_Bader_charge": [2.49, 2.51]}, "N": {"least_and_most_Bader_charge": [-2.52, -2.41]}, "B": {"ions_by_number_of_neighbours": {"4": 2}, "shortest_mean_longest_bond_Å": [1.636, 1.655, 1.671], "least_and_most_Bader_charge": [2.2, 2.22]}}}}, "gap_on_the_k-mesh,_which_misses_Γ,_in_a_single_domain_and_with_the_walls_eV": {"r²SCAN+rVV10": [5.64, 5.49], "HSE06": [6.4, 6.26]}, "structure_in_r²SCAN+rVV10": {"about": "The atoms within 2.9 Å of the plane where the domains were joined, in Å.", "cell": [[9.873, 0.0, 0.0], [0.0, 9.241, 0.0], [0.038, 1.537, 24.063]], "atoms": ["Al -0.358 6.168 -1.791", "N 2.699 6.161 -1.785", "Al -0.308 0.002 -1.798", "N 2.626 0.182 -1.688", "Al -0.311 3.075 -1.785", "N 2.627 2.902 -1.675", "Al 4.581 6.160 -1.779", "N 7.630 6.176 -1.827", "Al 4.533 0.049 -1.743", "N 7.679 0.000 -1.820", "Al 4.536 3.035 -1.727", "N 7.679 3.069 -1.765", "Al 2.138 7.743 -0.922", "N 0.230 7.700 -0.925", "B 2.045 1.538 -0.934", "N 0.402 1.537 -0.983", "Al 2.129 4.583 -0.919", "N 0.220 4.629 -0.924", "Al 7.061 7.715 -0.943", "N 5.131 7.720 -0.921", "Al 7.082 1.524 -0.917", "N 5.206 1.536 -0.896", "Al 7.075 4.625 -0.922", "N 5.145 4.609 -0.910", "Al 0.337 7.697 0.939", "N 2.249 7.696 0.933", "Al 0.380 1.536 0.888", "N 2.281 1.536 0.721", "Al 0.326 4.630 0.945", "N 2.240 4.630 0.937", "Al 5.258 7.704 0.948", "N 7.167 7.704 0.925", "Al 5.278 1.535 0.958", "N 7.193 1.519 0.974", "Al 5.265 4.625 0.960", "N 7.177 4.640 0.970", "Al 2.814 9.260 1.739", "N -0.232 9.252 1.782", "Al 2.818 3.059 1.724", "N -0.226 3.065 1.787", "Al 2.813 6.164 1.810", "N -0.253 6.167 1.811", "Al 7.768 9.206 1.835", "N 4.700 9.243 1.831", "Al 7.767 3.077 1.811", "N 4.694 3.076 1.810", "Al 7.749 6.201 1.840", "N 4.702 6.165 1.837"]}, "run_times": ["r²SCAN+rVV10 relaxation of the unit cell, with starts or steps proposed by the learned potential PET-MAD, and its Berry phases (4 atoms): 26 s on 8 vCPUs (AMD EPYC).", "r²SCAN+rVV10 relaxations and elastic bands of a clean wall in the DFT code, with starts or steps proposed by the learned potential PET-MAD (36 atoms): 259 s on 8 vCPUs (AMD EPYC).", "r²SCAN+rVV10 single points, with a search for lower electronic states (36 atoms): 39 s on 8 vCPUs (AMD EPYC).", "r²SCAN+rVV10 relaxations of the alloy's two single domains, in the DFT code, with starts or steps proposed by the learned potential PET-MAD (216 atoms): 202 s on 16 vCPUs (AMD EPYC).", "r²SCAN+rVV10 relaxations of the alloy with the wall at one place, in the DFT code, with starts or steps proposed by the learned potential PET-MAD, 5 runs (216 atoms): 94 to 237 s each on 16 vCPUs (AMD EPYC, Intel Xeon).", "r²SCAN+rVV10 elastic bands of one step of the wall, in the DFT code, with starts or steps proposed by the learned potential PET-MAD, 3 runs (216 atoms): 1,451 to 2,004 s each on 16 vCPUs (AMD EPYC, Intel Xeon).", "r²SCAN+rVV10 single points, with a search for lower electronic states (216 atoms): 448 s on 16 vCPUs (AMD EPYC).", "r²SCAN relaxation of the unit cell, with starts or steps proposed by the learned potential PET-MAD, and its Berry phases (4 atoms): 22 s on 8 vCPUs (AMD EPYC).", "r²SCAN single points, with a search for lower electronic states (216 atoms): 255 s on 16 vCPUs (AMD EPYC).", "PBEsol relaxation of the unit cell, with starts or steps proposed by the learned potential PET-MAD, and its Berry phases (4 atoms): 20 s on 8 vCPUs (AMD EPYC).", "PBEsol single points, with a search for lower electronic states (216 atoms): 138 s on 16 vCPUs (AMD EPYC).", "LDA relaxation of the unit cell, with starts or steps proposed by the learned potential PET-MAD, and its Berry phases (4 atoms): 17 s on 8 vCPUs (AMD EPYC).", "LDA single points, with a search for lower electronic states (216 atoms): 218 s on 16 vCPUs (AMD EPYC).", "HSE06 relaxation of the unit cell, with starts or steps proposed by the learned potential PET-MAD (4 atoms): 19 s on 8 vCPUs (AMD EPYC).", "HSE06 single points, with a search for lower electronic states (216 atoms): 99 s on one H200."]}